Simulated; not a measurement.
{"formula": "C20H36N6NiS2", "space_group": "P-1", "property": "orbital make-up of the electronic states", "method": {"name": "r²SCAN+rVV10, with Löwdin's projections of the states", "program": "our DFT code", "known_error": "In our tests on 61 crystals, our DFT code and VASP agreed within 0.05 eV on a centre and 1 point on a share nine times in ten, but another choice of orbitals often changes a share by 10 to 60% of itself, and typically moves a centre by 0.1 eV, or by 0.3 for an early metal's d and 0.7 for a metal's p."}, "notes": ["Our DFT code projects the states on free atoms' orbitals, made orthogonal by Löwdin's method, and our own script averages over energy, so counts and shares are approximate.", "A shell's centre is the mean energy of the middle 80% of its filled states, over all its element's atoms, and its marks are the means around their 10% and 90% points. Its count includes its share of the bonds, so a formally empty shell has one too.", "What a shell has below the lowest energy that is counted, as in the 2s bands of N, O and F, is left out, so its count can be short.", "Energies are from the valence-band top, and states are counted down to −12 eV. A shell may have gaps between its marks, so its centre is a mean and needn't be a level. Weight in a distant band can pull a mark far out, and the centre too.", "The shares of the highest filled and the lowest empty state are means over any states that are degenerate with them. Those within 0.3 eV can differ, since a flatter band nearby can outweigh that state.", "The rest of the states lies in shells that aren't named, such as most elements' outer s, or in no orbital, as between the atoms. Most metals' empty p shells aren't projected on, so their neighbours' counts and shares take in part of that weight.", "The remaining notes are on the crystal's structure and ground state.", "In a crystal of molecules, the gap in r²SCAN+rVV10 was typically 35 to 45% narrower than by G₀W₀ in our tests."], "structure": {"cell": {"a": 7.205, "b": 7.875, "c": 10.198, "alpha": 70.18, "beta": 86.53, "gamma": 89.63}, "sites": [["N", "2i", 0.0057, 0.979, 0.1939], ["N", "2i", 0.2235, 0.8705, 0.0011], ["N", "2i", 0.2599, 0.251, 0.2202], ["H", "2i", 0.0187, 0.3573, 0.8178], ["H", "2i", 0.0585, 0.1981, 0.5141], ["H", "2i", 0.0303, 0.6501, 0.8922], ["H", "2i", 0.0712, 0.5249, 0.3452], ["H", "2i", 0.0911, 0.0849, 0.1938], ["H", "2i", 0.1475, 0.3725, 0.6597], ["H", "2i", 0.1447, 0.9438, 0.44], ["H", "2i", 0.1652, 0.7069, 0.5035], ["H", "2i", 0.1782, 0.9532, 0.6603], ["H", "2i", 0.2244, 0.6205, 0.7875], ["H", "2i", 0.232, 0.5443, 0.9721], ["H", "2i", 0.2671, 0.1097, 0.7304], ["H", "2i", 0.3626, 0.9369, 0.2484], ["H", "2i", 0.3615, 0.7003, 0.3154], ["H", "2i", 0.4135, 0.8333, 0.8459], ["H", "2i", 0.3961, 0.2863, 0.8359], ["H", "2i", 0.4167, 0.2425, 0.0177], ["H", "2i", 0.4741, 0.5672, 0.1089], ["Ni", "1a", 0, 0, 0], ["C", "2i", 0.0083, 0.3573, 0.7115], ["C", "2i", 0.0833, 0.8177, 0.4394], ["C", "2i", 0.0903, 0.8123, 0.2907], ["C", "2i", 0.1819, 0.6507, 0.8818], ["C", "2i", 0.1829, 0.9871, 0.7553], ["C", "2i", 0.2638, 0.834, 0.8688], ["C", "2i", 0.2945, 0.8157, 0.2419], ["C", "2i", 0.3357, 0.8068, 0.0997], ["C", "2i", 0.3357, 0.2819, 0.3095], ["C", "2i", 0.4896, 0.29, 0.9149], ["S", "2i", 0.4409, 0.3277, 0.4303]], "relaxed_in": "r²SCAN+rVV10", "starting_structure": "a measured one from the Crystallography Open Database"}, "values": {"filled_shells": {"N 2p": {"electrons_per_atom": 3.7, "centre_eV": -4.64, "lower_mark_eV": -9.1, "upper_mark_eV": -1.2}, "H 1s": {"electrons_per_atom": 0.6, "centre_eV": -5.23, "lower_mark_eV": -8.8, "upper_mark_eV": -3.1}, "Ni 3d": {"electrons_per_atom": 8.6, "centre_eV": -0.9, "lower_mark_eV": -3.8, "upper_mark_eV": -0.1}, "C 2p": {"electrons_per_atom": 2.8, "centre_eV": -5.05, "lower_mark_eV": -8.2, "upper_mark_eV": -2.9}, "S 3p": {"electrons_per_atom": 4.4, "centre_eV": -1.44, "lower_mark_eV": -5.5, "upper_mark_eV": 0.0}}, "shares_within_0.3_eV_of_the_valence_band_top_percent": {"S 3p": 53, "N 2p": 21, "Ni 3d": 20, "C 2p": 2, "the rest": 3}, "shares_within_0.3_eV_of_the_conduction_band_bottom_percent": {"Ni 3d": 55, "N 2p": 28, "C 2p": 5, "H 1s": 2, "the rest": 10}, "shares_of_the_highest_filled_state_percent": {"S 3p": 68, "N 2p": 26, "C 2p": 3, "Ni 3d": 1, "the rest": 2}, "shares_of_the_lowest_empty_state_percent": {"Ni 3d": 55, "N 2p": 28, "C 2p": 5, "H 1s": 2, "the rest": 10}}, "ground_state": {"method": "r²SCAN+rVV10", "program": "our DFT code", "energy_above_hull_meV_per_atom": 119, "magnetic_order": "none"}, "run_times": {"this_property": ["Our DFT code, r²SCAN+rVV10 single point with density of states (65 atoms, 48 k-points, 384-point k-mesh for the density of states): 2.3 min on 16 vCPUs (AMD EPYC)."]}}